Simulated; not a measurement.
{"series": "insertion in a surface bond, as the reaction changes (crystal: Si; face: (001)-2×1; cover of the other sites: H; at a surface Si atom)", "what_changes": "the reaction", "about": "These values are gathered from the members' own records, and the series may have further members that aren't given here. A pair of members is compared in the methods that have both. The methods disagree on it if two put it in opposite orders, each by more than any stated margin, and it's otherwise too close to tell if one is within that margin. Signs are counted likewise. A percentage is null where the mean size is within the margin. Agreement between methods doesn't show that they're right.", "quantities": [{"quantity": "the barrier from the lowest earlier minimum on the surface to the saddle, in eV", "methods_and_checks": [{"for": ["GeH₂(g) + H* → GeH₃*", "SiHCl(g) + H* → SiH₂Cl*", "SiHSiH₃(g) + H* → SiH₂(SiH₃)*", "SiH₂(g) + H* → SiH₃*"], "about": "Plane-wave PAW DFT on slabs in the DFT code, with no zero-point terms. A learned potential proposed the structures, r²SCAN+rVV10 converged them, and any other method is a single point on those. This sort of step hasn't been checked against measurements. Where 17 of our saddles' energies from the gas were set against experiments, mostly for small molecules on silicon and metals, r²SCAN+rVV10 was off by 0.38 eV on average (70% of their mean size), and too low in 16. On the same structures the error was 0.30 eV (55%) in rev-vdW-DF2, 0.28 eV (51%) in RPBE. RPBE has no dispersion term, so can put a state that dispersion binds, as it does a large adsorbed molecule, far too high. The methods' agreement is therefore also counted without it. A value “on a cluster” is a hybrid's on the slab, corrected to the named method on a cluster that is cut from it, and so isn't independent of that hybrid's."}, {"for": ["SiCl₂(g) + H* → SiHCl₂*"], "about": "Plane-wave PAW DFT on slabs in the DFT code, with no zero-point terms. A learned potential proposed the structures, r²SCAN+rVV10 converged them, and any other method is a single point on those. This sort of step hasn't been checked against measurements. Where 17 of our saddles' energies from the gas were set against experiments, mostly for small molecules on silicon and metals, r²SCAN+rVV10 was off by 0.38 eV on average (70% of their mean size), and too low in 16. On the same structures the error was 0.30 eV (55%) in rev-vdW-DF2, 0.28 eV (51%) in RPBE. RPBE has no dispersion term, so can put a state that dispersion binds, as it does a large adsorbed molecule, far too high. The methods' agreement is therefore also counted without it."}], "members": [{"member": "GeH₂(g) + H* → GeH₃*", "r²SCAN+rVV10": 0.18, "CCSD(T) on a cluster": 0.34, "HSE06-D3(BJ)": 0.29, "rev-vdW-DF2": 0.24, "RPBE": 0.04, "ωB97M-V": 0.45}, {"member": "SiCl₂(g) + H* → SiHCl₂*", "r²SCAN+rVV10": 0.56, "HSE06-D3(BJ)": 0.74, "rev-vdW-DF2": 0.65, "RPBE": 0.47, "ωB97M-V": 0.81}, {"member": "SiHCl(g) + H* → SiH₂Cl*", "r²SCAN+rVV10": 0.13, "CCSD(T) on a cluster": 0.24, "HSE06-D3(BJ)": 0.29, "rev-vdW-DF2": 0.19, "RPBE": 0.0, "ωB97M-V": 0.31}, {"member": "SiHSiH₃(g) + H* → SiH₂(SiH₃)*", "note": "A path with no barrier was found."}, {"member": "SiH₂(g) + H* → SiH₃*", "note": "A path with no barrier was found."}], "agreement": {"margin": 0.03, "all methods but CCSD(T) on a cluster and RPBE": {"on_each_member's_sign": {"agree": 3, "disagree": 0}, "on_each_pair's_order": {"agree": 2, "disagree": 0, "too_close_to_tell": 1}}, "all methods": {"on_each_member's_sign": {"agree": 2, "disagree": 0, "too_close_to_tell": 1}, "on_each_pair's_order": {"agree": 2, "disagree": 0, "too_close_to_tell": 1}}, "HSE06-D3(BJ) against r²SCAN+rVV10": {"on_each_member's_sign": {"agree": 3, "disagree": 0}, "on_each_pair's_order": {"agree": 2, "disagree": 0, "too_close_to_tell": 1}, "mean_difference": 0.15, "mean_absolute_difference_as_percent_of_the_mean_size": 51.7, "mean_absolute_difference_in_changes_between_members_as_percent_of_their_mean_size": 16.3}, "rev-vdW-DF2 against r²SCAN+rVV10": {"on_each_member's_sign": {"agree": 3, "disagree": 0}, "on_each_pair's_order": {"agree": 3, "disagree": 0}, "mean_difference": 0.07, "mean_absolute_difference_as_percent_of_the_mean_size": 24.1, "mean_absolute_difference_in_changes_between_members_as_percent_of_their_mean_size": 7.0}, "ωB97M-V against r²SCAN+rVV10": {"on_each_member's_sign": {"agree": 3, "disagree": 0}, "on_each_pair's_order": {"agree": 3, "disagree": 0}, "mean_difference": 0.233, "mean_absolute_difference_as_percent_of_the_mean_size": 80.5, "mean_absolute_difference_in_changes_between_members_as_percent_of_their_mean_size": 20.9}, "RPBE against r²SCAN+rVV10": {"on_each_member's_sign": {"agree": 2, "disagree": 0, "too_close_to_tell": 1}, "on_each_pair's_order": {"agree": 3, "disagree": 0}, "mean_difference": -0.12, "mean_absolute_difference_as_percent_of_the_mean_size": 41.4, "mean_absolute_difference_in_changes_between_members_as_percent_of_their_mean_size": 11.6}, "CCSD(T) on a cluster against r²SCAN+rVV10": {"on_each_member's_sign": {"agree": 2, "disagree": 0}, "on_each_pair's_order": {"agree": 1, "disagree": 0}, "mean_difference": 0.135, "mean_absolute_difference_as_percent_of_the_mean_size": 87.1, "mean_absolute_difference_in_changes_between_members_as_percent_of_their_mean_size": 100.0}}}, {"quantity": "the largest rise on the whole way from the reactants to the products, any desorption included, in eV", "methods_and_checks": [{"for": ["GeH₂(g) + H* → GeH₃*", "SiHCl(g) + H* → SiH₂Cl*", "SiHSiH₃(g) + H* → SiH₂(SiH₃)*", "SiH₂(g) + H* → SiH₃*"], "about": "Plane-wave PAW DFT on slabs in the DFT code, with no zero-point terms. A learned potential proposed the structures, r²SCAN+rVV10 converged them, and any other method is a single point on those. This sort of step hasn't been checked against measurements. Where 17 of our saddles' energies from the gas were set against experiments, mostly for small molecules on silicon and metals, r²SCAN+rVV10 was off by 0.38 eV on average (70% of their mean size), and too low in 16. On the same structures the error was 0.30 eV (55%) in rev-vdW-DF2, 0.28 eV (51%) in RPBE. RPBE has no dispersion term, so can put a state that dispersion binds, as it does a large adsorbed molecule, far too high. The methods' agreement is therefore also counted without it. A value “on a cluster” is a hybrid's on the slab, corrected to the named method on a cluster that is cut from it, and so isn't independent of that hybrid's."}, {"for": ["SiCl₂(g) + H* → SiHCl₂*"], "about": "Plane-wave PAW DFT on slabs in the DFT code, with no zero-point terms. A learned potential proposed the structures, r²SCAN+rVV10 converged them, and any other method is a single point on those. This sort of step hasn't been checked against measurements. Where 17 of our saddles' energies from the gas were set against experiments, mostly for small molecules on silicon and metals, r²SCAN+rVV10 was off by 0.38 eV on average (70% of their mean size), and too low in 16. On the same structures the error was 0.30 eV (55%) in rev-vdW-DF2, 0.28 eV (51%) in RPBE. RPBE has no dispersion term, so can put a state that dispersion binds, as it does a large adsorbed molecule, far too high. The methods' agreement is therefore also counted without it."}], "members": [{"member": "GeH₂(g) + H* → GeH₃*", "r²SCAN+rVV10": 0.18, "CCSD(T) on a cluster": 0.34, "HSE06-D3(BJ)": 0.29, "rev-vdW-DF2": 0.24, "RPBE": 0.04, "ωB97M-V": 0.45}, {"member": "SiCl₂(g) + H* → SiHCl₂*", "r²SCAN+rVV10": 0.56, "HSE06-D3(BJ)": 0.74, "rev-vdW-DF2": 0.65, "RPBE": 0.76, "ωB97M-V": 0.81}, {"member": "SiHCl(g) + H* → SiH₂Cl*", "r²SCAN+rVV10": 0.13, "CCSD(T) on a cluster": 0.24, "HSE06-D3(BJ)": 0.29, "rev-vdW-DF2": 0.19, "RPBE": 0.0, "ωB97M-V": 0.31}, {"member": "SiHSiH₃(g) + H* → SiH₂(SiH₃)*", "note": "No saddle was found. Its own record lists a doubt.", "r²SCAN+rVV10": 0.0}, {"member": "SiH₂(g) + H* → SiH₃*", "note": "No saddle was found. Its own record lists a doubt.", "r²SCAN+rVV10": 0.0}], "agreement": {"margin": 0.03, "all methods but CCSD(T) on a cluster and RPBE": {"on_each_member's_sign": {"agree": 3, "disagree": 0}, "on_each_pair's_order": {"agree": 2, "disagree": 0, "too_close_to_tell": 1}}, "all methods": {"on_each_member's_sign": {"agree": 2, "disagree": 0, "too_close_to_tell": 1}, "on_each_pair's_order": {"agree": 2, "disagree": 0, "too_close_to_tell": 1}}, "HSE06-D3(BJ) against r²SCAN+rVV10": {"on_each_member's_sign": {"agree": 3, "disagree": 0}, "on_each_pair's_order": {"agree": 2, "disagree": 0, "too_close_to_tell": 1}, "mean_difference": 0.15, "mean_absolute_difference_as_percent_of_the_mean_size": 51.7, "mean_absolute_difference_in_changes_between_members_as_percent_of_their_mean_size": 16.3}, "rev-vdW-DF2 against r²SCAN+rVV10": {"on_each_member's_sign": {"agree": 3, "disagree": 0}, "on_each_pair's_order": {"agree": 3, "disagree": 0}, "mean_difference": 0.07, "mean_absolute_difference_as_percent_of_the_mean_size": 24.1, "mean_absolute_difference_in_changes_between_members_as_percent_of_their_mean_size": 7.0}, "ωB97M-V against r²SCAN+rVV10": {"on_each_member's_sign": {"agree": 3, "disagree": 0}, "on_each_pair's_order": {"agree": 3, "disagree": 0}, "mean_difference": 0.233, "mean_absolute_difference_as_percent_of_the_mean_size": 80.5, "mean_absolute_difference_in_changes_between_members_as_percent_of_their_mean_size": 20.9}, "RPBE against r²SCAN+rVV10": {"on_each_member's_sign": {"agree": 2, "disagree": 0, "too_close_to_tell": 1}, "on_each_pair's_order": {"agree": 3, "disagree": 0}, "mean_difference": -0.0233, "mean_absolute_difference_as_percent_of_the_mean_size": 54.0, "mean_absolute_difference_in_changes_between_members_as_percent_of_their_mean_size": 79.1}, "CCSD(T) on a cluster against r²SCAN+rVV10": {"on_each_member's_sign": {"agree": 2, "disagree": 0}, "on_each_pair's_order": {"agree": 1, "disagree": 0}, "mean_difference": 0.135, "mean_absolute_difference_as_percent_of_the_mean_size": 87.1, "mean_absolute_difference_in_changes_between_members_as_percent_of_their_mean_size": 100.0}}}, {"quantity": "the saddle's energy from the gas, in eV", "methods_and_checks": [{"for": ["GeH₂(g) + H* → GeH₃*", "SiHCl(g) + H* → SiH₂Cl*", "SiHSiH₃(g) + H* → SiH₂(SiH₃)*", "SiH₂(g) + H* → SiH₃*"], "about": "Plane-wave PAW DFT on slabs in the DFT code, with no zero-point terms. A learned potential proposed the structures, r²SCAN+rVV10 converged them, and any other method is a single point on those. This sort of step hasn't been checked against measurements. Where 17 of our saddles' energies from the gas were set against experiments, mostly for small molecules on silicon and metals, r²SCAN+rVV10 was off by 0.38 eV on average (70% of their mean size), and too low in 16. On the same structures the error was 0.30 eV (55%) in rev-vdW-DF2, 0.28 eV (51%) in RPBE. RPBE has no dispersion term, so can put a state that dispersion binds, as it does a large adsorbed molecule, far too high. The methods' agreement is therefore also counted without it. A value “on a cluster” is a hybrid's on the slab, corrected to the named method on a cluster that is cut from it, and so isn't independent of that hybrid's."}, {"for": ["SiCl₂(g) + H* → SiHCl₂*"], "about": "Plane-wave PAW DFT on slabs in the DFT code, with no zero-point terms. A learned potential proposed the structures, r²SCAN+rVV10 converged them, and any other method is a single point on those. This sort of step hasn't been checked against measurements. Where 17 of our saddles' energies from the gas were set against experiments, mostly for small molecules on silicon and metals, r²SCAN+rVV10 was off by 0.38 eV on average (70% of their mean size), and too low in 16. On the same structures the error was 0.30 eV (55%) in rev-vdW-DF2, 0.28 eV (51%) in RPBE. RPBE has no dispersion term, so can put a state that dispersion binds, as it does a large adsorbed molecule, far too high. The methods' agreement is therefore also counted without it."}], "members": [{"member": "GeH₂(g) + H* → GeH₃*", "r²SCAN+rVV10": -0.85, "CCSD(T) on a cluster": -0.54, "HSE06-D3(BJ)": -0.82, "rev-vdW-DF2": -0.71, "RPBE": -0.29, "ωB97M-V": -0.43}, {"member": "SiCl₂(g) + H* → SiHCl₂*", "r²SCAN+rVV10": -0.07, "HSE06-D3(BJ)": -0.2, "rev-vdW-DF2": 0.09, "RPBE": 0.76, "ωB97M-V": 0.26}, {"member": "SiHCl(g) + H* → SiH₂Cl*", "r²SCAN+rVV10": -0.79, "CCSD(T) on a cluster": -0.45, "HSE06-D3(BJ)": -0.86, "rev-vdW-DF2": -0.62, "RPBE": -0.11, "ωB97M-V": -0.41}, {"member": "SiHSiH₃(g) + H* → SiH₂(SiH₃)*", "note": "A path with no barrier was found."}, {"member": "SiH₂(g) + H* → SiH₃*", "note": "A path with no barrier was found."}], "agreement": {"margin": 0.03, "all methods but CCSD(T) on a cluster and RPBE": {"on_each_member's_sign": {"agree": 2, "disagree": 1}, "on_each_pair's_order": {"agree": 2, "disagree": 1}}, "all methods": {"on_each_member's_sign": {"agree": 2, "disagree": 1}, "on_each_pair's_order": {"agree": 2, "disagree": 1}}, "HSE06-D3(BJ) against r²SCAN+rVV10": {"on_each_member's_sign": {"agree": 3, "disagree": 0}, "on_each_pair's_order": {"agree": 2, "disagree": 1}, "mean_difference": -0.0567, "mean_absolute_difference_as_percent_of_the_mean_size": 13.5, "mean_absolute_difference_in_changes_between_members_as_percent_of_their_mean_size": 20.5}, "rev-vdW-DF2 against r²SCAN+rVV10": {"on_each_member's_sign": {"agree": 2, "disagree": 1}, "on_each_pair's_order": {"agree": 3, "disagree": 0}, "mean_difference": 0.157, "mean_absolute_difference_as_percent_of_the_mean_size": 27.5, "mean_absolute_difference_in_changes_between_members_as_percent_of_their_mean_size": 3.8}, "ωB97M-V against r²SCAN+rVV10": {"on_each_member's_sign": {"agree": 2, "disagree": 1}, "on_each_pair's_order": {"agree": 2, "disagree": 0, "too_close_to_tell": 1}, "mean_difference": 0.377, "mean_absolute_difference_as_percent_of_the_mean_size": 66.1, "mean_absolute_difference_in_changes_between_members_as_percent_of_their_mean_size": 11.5}, "RPBE against r²SCAN+rVV10": {"on_each_member's_sign": {"agree": 2, "disagree": 1}, "on_each_pair's_order": {"agree": 3, "disagree": 0}, "mean_difference": 0.69, "mean_absolute_difference_as_percent_of_the_mean_size": 121.1, "mean_absolute_difference_in_changes_between_members_as_percent_of_their_mean_size": 34.6}, "CCSD(T) on a cluster against r²SCAN+rVV10": {"on_each_member's_sign": {"agree": 2, "disagree": 0}, "on_each_pair's_order": {"agree": 1, "disagree": 0}, "mean_difference": 0.325, "mean_absolute_difference_as_percent_of_the_mean_size": 39.6, "mean_absolute_difference_in_changes_between_members_as_percent_of_their_mean_size": 50.0}}}, {"quantity": "the adsorption energy, in eV", "methods_and_checks": [{"for": ["GeH₂(g) + H* → GeH₃*", "SiHCl(g) + H* → SiH₂Cl*"], "about": "Plane-wave PAW DFT on slabs in the DFT code, with no zero-point terms. A learned potential proposed the structures, r²SCAN+rVV10 converged them, and any other method is a single point on those. This sort of step hasn't been checked against measurements. Where 17 of our saddles' energies from the gas were set against experiments, mostly for small molecules on silicon and metals, r²SCAN+rVV10 was off by 0.38 eV on average (70% of their mean size), and too low in 16. On the same structures the error was 0.30 eV (55%) in rev-vdW-DF2, 0.28 eV (51%) in RPBE. RPBE has no dispersion term, so can put a state that dispersion binds, as it does a large adsorbed molecule, far too high. The methods' agreement is therefore also counted without it. A value “on a cluster” is a hybrid's on the slab, corrected to the named method on a cluster that is cut from it, and so isn't independent of that hybrid's."}, {"for": ["SiCl₂(g) + H* → SiHCl₂*"], "about": "Plane-wave PAW DFT on slabs in the DFT code, with no zero-point terms. A learned potential proposed the structures, r²SCAN+rVV10 converged them, and any other method is a single point on those. This sort of step hasn't been checked against measurements. Where 17 of our saddles' energies from the gas were set against experiments, mostly for small molecules on silicon and metals, r²SCAN+rVV10 was off by 0.38 eV on average (70% of their mean size), and too low in 16. On the same structures the error was 0.30 eV (55%) in rev-vdW-DF2, 0.28 eV (51%) in RPBE. RPBE has no dispersion term, so can put a state that dispersion binds, as it does a large adsorbed molecule, far too high. The methods' agreement is therefore also counted without it."}], "members": [{"member": "GeH₂(g) + H* → GeH₃*", "r²SCAN+rVV10": -1.03, "CCSD(T) on a cluster": -0.87, "HSE06-D3(BJ)": -1.11, "rev-vdW-DF2": -0.95, "RPBE": -0.33, "ωB97M-V": -0.88}, {"member": "SiCl₂(g) + H* → SiHCl₂*", "r²SCAN+rVV10": -0.63, "HSE06-D3(BJ)": -0.94, "rev-vdW-DF2": -0.56, "RPBE": 0.28, "ωB97M-V": -0.55}, {"member": "SiHCl(g) + H* → SiH₂Cl*", "r²SCAN+rVV10": -0.92, "CCSD(T) on a cluster": -0.68, "HSE06-D3(BJ)": -1.14, "rev-vdW-DF2": -0.81, "RPBE": -0.11, "ωB97M-V": -0.72}], "agreement": {"margin": 0.03, "all methods but CCSD(T) on a cluster and RPBE": {"on_each_member's_sign": {"agree": 3, "disagree": 0}, "on_each_pair's_order": {"agree": 2, "disagree": 0, "too_close_to_tell": 1}}, "all methods": {"on_each_member's_sign": {"agree": 2, "disagree": 1}, "on_each_pair's_order": {"agree": 2, "disagree": 0, "too_close_to_tell": 1}}, "HSE06-D3(BJ) against r²SCAN+rVV10": {"on_each_member's_sign": {"agree": 3, "disagree": 0}, "on_each_pair's_order": {"agree": 2, "disagree": 0, "too_close_to_tell": 1}, "mean_difference": -0.203, "mean_absolute_difference_as_percent_of_the_mean_size": 23.6, "mean_absolute_difference_in_changes_between_members_as_percent_of_their_mean_size": 57.5}, "rev-vdW-DF2 against r²SCAN+rVV10": {"on_each_member's_sign": {"agree": 3, "disagree": 0}, "on_each_pair's_order": {"agree": 3, "disagree": 0}, "mean_difference": 0.0867, "mean_absolute_difference_as_percent_of_the_mean_size": 10.1, "mean_absolute_difference_in_changes_between_members_as_percent_of_their_mean_size": 10.0}, "ωB97M-V against r²SCAN+rVV10": {"on_each_member's_sign": {"agree": 3, "disagree": 0}, "on_each_pair's_order": {"agree": 3, "disagree": 0}, "mean_difference": 0.143, "mean_absolute_difference_as_percent_of_the_mean_size": 16.7, "mean_absolute_difference_in_changes_between_members_as_percent_of_their_mean_size": 30.0}, "RPBE against r²SCAN+rVV10": {"on_each_member's_sign": {"agree": 2, "disagree": 1}, "on_each_pair's_order": {"agree": 3, "disagree": 0}, "mean_difference": 0.807, "mean_absolute_difference_as_percent_of_the_mean_size": 93.8, "mean_absolute_difference_in_changes_between_members_as_percent_of_their_mean_size": 52.5}, "CCSD(T) on a cluster against r²SCAN+rVV10": {"on_each_member's_sign": {"agree": 2, "disagree": 0}, "on_each_pair's_order": {"agree": 1, "disagree": 0}, "mean_difference": 0.2, "mean_absolute_difference_as_percent_of_the_mean_size": 20.5, "mean_absolute_difference_in_changes_between_members_as_percent_of_their_mean_size": 72.7}}}, {"quantity": "the reaction energy, in eV", "methods_and_checks": [{"for": ["GeH₂(g) + H* → GeH₃*", "SiHCl(g) + H* → SiH₂Cl*", "SiHSiH₃(g) + H* → SiH₂(SiH₃)*", "SiH₂(g) + H* → SiH₃*"], "about": "Plane-wave PAW DFT on slabs in the DFT code, with no zero-point terms. A learned potential proposed the structures, r²SCAN+rVV10 converged them, and any other method is a single point on those. This sort of step hasn't been checked against measurements. Where 17 of our saddles' energies from the gas were set against experiments, mostly for small molecules on silicon and metals, r²SCAN+rVV10 was off by 0.38 eV on average (70% of their mean size), and too low in 16. On the same structures the error was 0.30 eV (55%) in rev-vdW-DF2, 0.28 eV (51%) in RPBE. RPBE has no dispersion term, so can put a state that dispersion binds, as it does a large adsorbed molecule, far too high. The methods' agreement is therefore also counted without it. A value “on a cluster” is a hybrid's on the slab, corrected to the named method on a cluster that is cut from it, and so isn't independent of that hybrid's."}, {"for": ["SiCl₂(g) + H* → SiHCl₂*"], "about": "Plane-wave PAW DFT on slabs in the DFT code, with no zero-point terms. A learned potential proposed the structures, r²SCAN+rVV10 converged them, and any other method is a single point on those. This sort of step hasn't been checked against measurements. Where 17 of our saddles' energies from the gas were set against experiments, mostly for small molecules on silicon and metals, r²SCAN+rVV10 was off by 0.38 eV on average (70% of their mean size), and too low in 16. On the same structures the error was 0.30 eV (55%) in rev-vdW-DF2, 0.28 eV (51%) in RPBE. RPBE has no dispersion term, so can put a state that dispersion binds, as it does a large adsorbed molecule, far too high. The methods' agreement is therefore also counted without it."}], "members": [{"member": "GeH₂(g) + H* → GeH₃*", "r²SCAN+rVV10": -2.28, "CCSD(T) on a cluster": -2.1, "HSE06-D3(BJ)": -2.32, "rev-vdW-DF2": -2.0, "RPBE": -1.66, "ωB97M-V": -2.01}, {"member": "SiCl₂(g) + H* → SiHCl₂*", "r²SCAN+rVV10": -2.03, "HSE06-D3(BJ)": -2.18, "rev-vdW-DF2": -1.74, "RPBE": -1.07, "ωB97M-V": -1.83}, {"member": "SiHCl(g) + H* → SiH₂Cl*", "r²SCAN+rVV10": -2.52, "CCSD(T) on a cluster": -2.33, "HSE06-D3(BJ)": -2.61, "rev-vdW-DF2": -2.25, "RPBE": -1.86, "ωB97M-V": -2.24}, {"member": "SiHSiH₃(g) + H* → SiH₂(SiH₃)*", "note": "Its own record lists a doubt.", "r²SCAN+rVV10": -3.02, "CCSD(T) on a cluster": -2.87, "HSE06-D3(BJ)": -3.15, "rev-vdW-DF2": -2.81, "RPBE": -2.34, "ωB97M-V": -2.79}, {"member": "SiH₂(g) + H* → SiH₃*", "note": "Its own record lists a doubt.", "r²SCAN+rVV10": -2.98, "CCSD(T) on a cluster": -2.74, "HSE06-D3(BJ)": -3.04, "rev-vdW-DF2": -2.75, "RPBE": -2.47, "ωB97M-V": -2.68}], "agreement": {"margin": 0.03, "all methods but CCSD(T) on a cluster and RPBE": {"on_each_member's_sign": {"agree": 5, "disagree": 0}, "on_each_pair's_order": {"agree": 10, "disagree": 0}}, "all methods": {"on_each_member's_sign": {"agree": 5, "disagree": 0}, "on_each_pair's_order": {"agree": 9, "disagree": 1}}, "HSE06-D3(BJ) against r²SCAN+rVV10": {"on_each_member's_sign": {"agree": 5, "disagree": 0}, "on_each_pair's_order": {"agree": 10, "disagree": 0}, "mean_difference": -0.094, "mean_absolute_difference_as_percent_of_the_mean_size": 3.7, "mean_absolute_difference_in_changes_between_members_as_percent_of_their_mean_size": 10.8}, "rev-vdW-DF2 against r²SCAN+rVV10": {"on_each_member's_sign": {"agree": 5, "disagree": 0}, "on_each_pair's_order": {"agree": 10, "disagree": 0}, "mean_difference": 0.256, "mean_absolute_difference_as_percent_of_the_mean_size": 10.0, "mean_absolute_difference_in_changes_between_members_as_percent_of_their_mean_size": 7.8}, "ωB97M-V against r²SCAN+rVV10": {"on_each_member's_sign": {"agree": 5, "disagree": 0}, "on_each_pair's_order": {"agree": 10, "disagree": 0}, "mean_difference": 0.256, "mean_absolute_difference_as_percent_of_the_mean_size": 10.0, "mean_absolute_difference_in_changes_between_members_as_percent_of_their_mean_size": 9.3}, "RPBE against r²SCAN+rVV10": {"on_each_member's_sign": {"agree": 5, "disagree": 0}, "on_each_pair's_order": {"agree": 9, "disagree": 1}, "mean_difference": 0.686, "mean_absolute_difference_as_percent_of_the_mean_size": 26.7, "mean_absolute_difference_in_changes_between_members_as_percent_of_their_mean_size": 35.8}, "CCSD(T) on a cluster against r²SCAN+rVV10": {"on_each_member's_sign": {"agree": 4, "disagree": 0}, "on_each_pair's_order": {"agree": 6, "disagree": 0}, "mean_difference": 0.19, "mean_absolute_difference_as_percent_of_the_mean_size": 7.0, "mean_absolute_difference_in_changes_between_members_as_percent_of_their_mean_size": 10.4}}}]}